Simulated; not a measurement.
{"subject": "A step of wet etching: the Si–O bond of Si(OSiH₃)₂Cl–OSiH₃, attacked in water by HF, with 3 further water molecules", "context": "The cluster is a free molecule that stands for one site of SiO₂, with no lattice to hold it. The etchant is met in dilute HF. Clusters and etchants are crossed systematically, so this needn't be a workable etch, and one step's rate isn't a film's etch rate.", "cluster_smiles": "[SiH3]O[Si:1](Cl)(O[SiH3])[O:2][SiH3]", "etchant_smiles": "[FH:3]", "numbered_atoms": "1 is the centre, 2 leaves it, and 3 or an atom like it attacks. Protons on N, O, S and halogens are free to move, so the names are of the starting forms.", "total_charge": 0, "method": {"search": "A learned potential (OrbMol-v2), with a correction for the solvent that we fitted to DFT, searched at random for the complexes, intermediates and saddles, with protons passing directly or by way of the other molecules. It kept only paths on which the named etchant breaks the named bond, though a water may bind the centre too, and which leave the cluster's other bonds whole. So an attack by another of the molecules, on another bond or on a capping group may be faster. Most of that search ran on a quicker network that we taught to copy the potential, which then refined the lowest. All structures are closed shells, so no path by way of radicals, or of the solid's own electrons and holes, was searched.", "structures_and_vibrations": "B3LYP-D4 in PySCF, in a C-PCM continuum of water with SMD's radii (but at least 2 Å for metals), then converged the lowest candidates, followed each saddle downhill to both its ends by relaxations in short steps, and gave the vibrations, by differences of its forces. Its basis is def2-SVP on H to F, and def2-TZVP on heavier atoms without the main groups' f functions, with diffuse functions on N, chalcogens and halogens. Every structure, vibration and energy here is from DFT or beyond. ", "energies": "Final energies are single points by PySCF, in the def2-TZVPD basis with density fitting, in SMD's continuum of water at 25 °C, with SMD18's radii for Br and I and at least 2 Å for each metal. Elements past Kr have def2's scalar-relativistic core potentials, and there is no other relativity, no spin–orbit coupling and no counterpoise correction. The second continuum is C-PCM, with 1.2 times the van der Waals radii (1.32 Å for H, and at least 2.4 Å for metals) and no surface tensions. The values in a vacuum are on the same structures. There most ions with two or more negative charges don't bind their last electrons, which only the basis holds in. CCSD(T) is a composite estimate of its basis limit in a vacuum, with ωB97M-V's solvation energy added: Hartree–Fock in quadruple zeta, MP2's correlation extrapolated from triple and quadruple zeta (both by PySCF), and Psi4's DLPNO-CCSD(T) less its local MP2 in triple zeta, with its normal cut-offs, but for a tight one on pairs and looser ones on triples. The bases are jun-cc-pV(n+d)Z for H, B to F and Al to Cl, cc-pwCVnZ for the d block, and aug-cc-pwCVnZ less its highest diffuse shell for the heavier p block, with core potentials from Cu on. The d block's outer cores and the heavier p block's d shells are correlated, and other cores are frozen. On 14 small reactions of ours, the local approximation was 0.014 eV (0.6% of their mean size) from canonical CCSD(T) on average, and at most 0.04 eV (3%), and bound every complex a little too weakly.", "charges_and_bond_orders": "Charges, Wiberg's bond orders (both in intrinsic atomic orbitals) and frontier levels are ωB97M-V's in SMD. Atoms are numbered by their lines in that point's own structure, and angles are in degrees.", "free_energies": "A free energy adds to each method's energy the zero-point and thermal terms of a rigid rotor and harmonic oscillator, with Grimme's free-rotor entropy for soft modes, at 1 mol/L. Each state is the lowest arrangement that was found for it, with no symmetry number or entropy of conformers, so values are for one bond. Changes of conformer and of hydrogen bonds, the moves of protons away from an intermediate's centre or within the reactants' and products' complexes, and a metal's uptake of water are all taken to be fast.", "barriers_and_rates": "The barrier is the largest rise in free energy along the path, from the separate reactants, their complex, or any intermediate that is reached before that rise's top. B3LYP-D4, with estimated thermal terms, judges which minima off the path are so reached. But where such a minimum seemed deep enough to raise the barrier, and its way in lay within about 30 kJ/mol of that top, ωB97M-V at 25 °C settles it for all methods. Every method's barrier is along the path that is lowest by ωB97M-V, which needn't be its own lowest. Rates are Eyring's, with no tunnelling or recrossing. The continuum is that of pure water at 25 °C at every temperature, which is a rough stand-in for a hot or concentrated bath, and its own entropy is counted in the energy. Bringing molecules together costs a gas's entropy here, so a barrier from the separate reactants probably grows too fast with temperature, by roughly 15 kJ/mol in 100 K, and these rates give no reliable activation energy."}, "known_errors": "These calculations missed their check against measurements, in every method. On 31 measured rates of molecules in water, ωB97M-V's barriers are 13 kJ/mol (17%) off on average, which is over a hundredfold in rate. It orders 49 of 53 clearly different pairs of molecules' rates rightly, but its differences are about as far off as the measured ones are large. Against 19 etch rates of Si, Ge and their compounds, each taken as one site's barrier, it's 27 kJ/mol (30%) off, and orders only 16 of 21 clear pairs rightly, so it doesn't predict selectivities. Its 22 activation energies are 30 kJ/mol (51%) too low on average. No molecule tested an oxidation, fluoride's attack on Si, or any bond of Si or Ge but Si–O, and nothing tested HfO₂, ZrO₂, a low-k film or any III–V compound but AlN. For Si–O bonds, ωB97M-V's barriers are 13 kJ/mol (19%) too high on average for four methylsiloxanes with H₃O⁺ and OH⁻, but 30 (30%) too low against six etch rates of silica. In our own tests, three new searches in place of the one, with an earlier and less thorough way of following them up, moved 102 barriers by 4 kJ/mol (6%) on average, 13 of them by over 10, and by at most 26. Converging and vibrating the structures again in a triple-zeta basis on every atom moved 21 smaller cases' barriers by 1.2 kJ/mol (1.4%) on average, and by at most 4. The forces leave out the grid's response. Adding it, on a finer grid, moved 34 structures' free energies by 0.3 kJ/mol on average (0.4% of a typical barrier), and by at most 3.", "separate_reactants": {"about": "The zero of every level is the cluster alone at 1 mol/L, and the etchant together with its waters at 1 mol/L, each in the continuum.", "cluster": {"centre": "Si3", "centre's_charge": 1.79, "centre's_neighbours": [{"atoms": "Si3–O7", "group": "O(Si), which leaves", "length_ang": 1.606, "bond_order": 0.75, "charge": -1.01, "hydrogen_bonds_accepted": 0}, {"atoms": "Si3–O2", "group": "O(Si)", "length_ang": 1.607, "bond_order": 0.74, "charge": -1.01, "hydrogen_bonds_accepted": 0, "angle_from_the_leaving_atom": 111}, {"atoms": "Si3–Cl4", "group": "Cl", "length_ang": 2.071, "bond_order": 0.84, "charge": -0.37, "hydrogen_bonds_accepted": 0, "angle_from_the_leaving_atom": 109}, {"atoms": "Si3–O5", "group": "O(Si)", "length_ang": 1.607, "bond_order": 0.75, "charge": -1.01, "hydrogen_bonds_accepted": 0, "angle_from_the_leaving_atom": 109}], "highest_filled_eV": -11.166, "lowest_empty_eV": 0.632, "imaginary_modes_counted_as_real_per_cm": ["17i", "7i"]}, "etchant_with_its_waters": {"molecules": "HF + 3 H₂O", "highest_filled_eV": -11.694}}, "mechanism": "associative: the centre takes a new group, and the bond breaks afterwards", "lowest_path_found": [{"point": "the reactants' complex", "molecules": "Si₄H₉O₃Cl + HF + 3 H₂O", "free_energy_at_25_C_kJ_per_mol": {"ωB97M-V": 33.9, "PBE0-D3(BJ)": 33.0, "r²SCAN-D4": 31.5, "LC-ωPBE-D3(BJ)": 33.0, "ωB97M-V in C-PCM": 41.4}, "energy_without_thermal_terms_by_ωB97M-V_kJ_per_mol": -27.2, "centre": "Si3", "centre's_charge": 1.77, "centre's_neighbours": [{"atoms": "Si3–O7", "group": "O(Si), which leaves", "length_ang": 1.611, "bond_order": 0.74, "charge": -1.0, "hydrogen_bonds_accepted": 0}, {"atoms": "Si3–O2", "group": "O(Si)", "length_ang": 1.617, "bond_order": 0.73, "charge": -1.01, "hydrogen_bonds_accepted": 0, "angle_from_the_leaving_atom": 112}, {"atoms": "Si3–Cl4", "group": "Cl", "length_ang": 2.069, "bond_order": 0.85, "charge": -0.36, "hydrogen_bonds_accepted": 0, "angle_from_the_leaving_atom": 108}, {"atoms": "Si3–O5", "group": "O(Si)", "length_ang": 1.599, "bond_order": 0.77, "charge": -1.0, "hydrogen_bonds_accepted": 0, "angle_from_the_leaving_atom": 109}]}, {"point": "saddle 1", "what": "Between the two ends of its descents, Si3–F9 forms, H26 moves from O12 to O11 and H28 moves from F9 to O12.", "unstable_mode_per_cm": "209i", "that_mode_mostly_changes": ["Si3–F9", "F9–H28"], "free_energy_at_25_C_kJ_per_mol": {"ωB97M-V": 52.6, "PBE0-D3(BJ)": 59.7, "r²SCAN-D4": 49.4, "LC-ωPBE-D3(BJ)": 56.6, "ωB97M-V in C-PCM": 61.1}, "energy_without_thermal_terms_by_ωB97M-V_kJ_per_mol": -17.4, "centre": "Si3", "centre's_charge": 1.76, "centre's_neighbours": [{"atoms": "Si3–O7", "group": "O(Si), which leaves", "length_ang": 1.618, "bond_order": 0.75, "charge": -1.0, "hydrogen_bonds_accepted": 0}, {"atoms": "Si3–O2", "group": "O(Si)", "length_ang": 1.634, "bond_order": 0.71, "charge": -1.0, "hydrogen_bonds_accepted": 1, "angle_from_the_leaving_atom": 118}, {"atoms": "Si3–Cl4", "group": "Cl", "length_ang": 2.153, "bond_order": 0.72, "charge": -0.44, "hydrogen_bonds_accepted": 0, "angle_from_the_leaving_atom": 98}, {"atoms": "Si3–O5", "group": "O(Si)", "length_ang": 1.618, "bond_order": 0.73, "charge": -1.01, "hydrogen_bonds_accepted": 0, "angle_from_the_leaving_atom": 119}, {"atoms": "Si3–F9", "group": "F", "length_ang": 2.215, "bond_order": 0.19, "charge": -0.59, "hydrogen_bonds_accepted": 1, "angle_from_the_leaving_atom": 81}], "other_changing_bonds": [{"atoms": "F9–H28", "length_ang": 1.265, "bond_order": 0.3}, {"atoms": "O11–H26", "length_ang": 1.505, "bond_order": 0.2}, {"atoms": "O12–H26", "length_ang": 1.037, "bond_order": 0.63}, {"atoms": "O12–H28", "length_ang": 1.105, "bond_order": 0.53}]}, {"point": "intermediate 1", "what": "an adduct", "molecules": "Si₄H₉O₃ClF⁻ + H₃O⁺ + 2 H₂O", "free_energy_at_25_C_kJ_per_mol": {"ωB97M-V": 31.4, "PBE0-D3(BJ)": 37.2, "r²SCAN-D4": 27.3, "LC-ωPBE-D3(BJ)": 37.3, "ωB97M-V in C-PCM": 43.5}, "energy_without_thermal_terms_by_ωB97M-V_kJ_per_mol": -41.1, "centre": "Si3", "centre's_charge": 1.81, "centre's_neighbours": [{"atoms": "Si3–O7", "group": "O(Si), which leaves", "length_ang": 1.639, "bond_order": 0.72, "charge": -1.01, "hydrogen_bonds_accepted": 0}, {"atoms": "Si3–O2", "group": "O(Si)", "length_ang": 1.635, "bond_order": 0.72, "charge": -1.01, "hydrogen_bonds_accepted": 0, "angle_from_the_leaving_atom": 122}, {"atoms": "Si3–Cl4", "group": "Cl", "length_ang": 2.367, "bond_order": 0.51, "charge": -0.58, "hydrogen_bonds_accepted": 0, "angle_from_the_leaving_atom": 89}, {"atoms": "Si3–O5", "group": "O(Si)", "length_ang": 1.66, "bond_order": 0.67, "charge": -1.0, "hydrogen_bonds_accepted": 1, "angle_from_the_leaving_atom": 120}, {"atoms": "Si3–F9", "group": "F", "length_ang": 1.742, "bond_order": 0.45, "charge": -0.6, "hydrogen_bonds_accepted": 1, "angle_from_the_leaving_atom": 92}]}, {"point": "saddle 2", "what": "Between the two ends of its descents, H27 moves from O11 to O7.", "unstable_mode_per_cm": "244i", "that_mode_mostly_changes": ["O11–H27", "O7–H27"], "free_energy_at_25_C_kJ_per_mol": {"ωB97M-V": 44.5, "PBE0-D3(BJ)": 47.5, "r²SCAN-D4": 41.1, "LC-ωPBE-D3(BJ)": 46.8, "ωB97M-V in C-PCM": 47.7}, "energy_without_thermal_terms_by_ωB97M-V_kJ_per_mol": -22.5, "centre": "Si3", "centre's_charge": 1.81, "centre's_neighbours": [{"atoms": "Si3–O7", "group": "OH(Si), which leaves", "length_ang": 1.847, "bond_order": 0.43, "charge": -0.88, "hydrogen_bonds_accepted": 0}, {"atoms": "Si3–O2", "group": "O(Si)", "length_ang": 1.643, "bond_order": 0.69, "charge": -1.0, "hydrogen_bonds_accepted": 1, "angle_from_the_leaving_atom": 92}, {"atoms": "Si3–Cl4", "group": "Cl", "length_ang": 2.263, "bond_order": 0.62, "charge": -0.51, "hydrogen_bonds_accepted": 0, "angle_from_the_leaving_atom": 176}, {"atoms": "Si3–O5", "group": "O(Si)", "length_ang": 1.634, "bond_order": 0.71, "charge": -1.0, "hydrogen_bonds_accepted": 0, "angle_from_the_leaving_atom": 87}, {"atoms": "Si3–F9", "group": "F", "length_ang": 1.622, "bond_order": 0.61, "charge": -0.58, "hydrogen_bonds_accepted": 0, "angle_from_the_leaving_atom": 88}], "other_changing_bonds": [{"atoms": "O7–H27", "length_ang": 1.137, "bond_order": 0.48}, {"atoms": "O11–H27", "length_ang": 1.293, "bond_order": 0.34}]}, {"point": "intermediate 2", "what": "an adduct", "molecules": "Si₄H₁₀O₃ClF + 3 H₂O", "free_energy_at_25_C_kJ_per_mol": {"ωB97M-V": 42.2, "PBE0-D3(BJ)": 45.7, "r²SCAN-D4": 39.2, "LC-ωPBE-D3(BJ)": 45.7, "ωB97M-V in C-PCM": 44.9}, "energy_without_thermal_terms_by_ωB97M-V_kJ_per_mol": -27.0, "centre": "Si3", "centre's_charge": 1.83, "centre's_neighbours": [{"atoms": "Si3–O7", "group": "OH(Si), which leaves", "length_ang": 1.822, "bond_order": 0.45, "charge": -0.87, "hydrogen_bonds_accepted": 0}, {"atoms": "Si3–O2", "group": "O(Si)", "length_ang": 1.631, "bond_order": 0.71, "charge": -1.0, "hydrogen_bonds_accepted": 0, "angle_from_the_leaving_atom": 88}, {"atoms": "Si3–Cl4", "group": "Cl", "length_ang": 2.302, "bond_order": 0.57, "charge": -0.51, "hydrogen_bonds_accepted": 0, "angle_from_the_leaving_atom": 176}, {"atoms": "Si3–O5", "group": "O(Si)", "length_ang": 1.64, "bond_order": 0.7, "charge": -1.0, "hydrogen_bonds_accepted": 1, "angle_from_the_leaving_atom": 91}, {"atoms": "Si3–F9", "group": "F", "length_ang": 1.621, "bond_order": 0.61, "charge": -0.58, "hydrogen_bonds_accepted": 0, "angle_from_the_leaving_atom": 89}], "imaginary_modes_counted_as_real_per_cm": ["127i"]}, {"point": "saddle 3", "what": "Between the two ends of its descents, Si3–O7 breaks.", "unstable_mode_per_cm": "142i", "that_mode_mostly_changes": ["Si3–O7"], "free_energy_at_25_C_kJ_per_mol": {"ωB97M-V": 50.0, "PBE0-D3(BJ)": 58.6, "r²SCAN-D4": 53.7, "LC-ωPBE-D3(BJ)": 56.5, "ωB97M-V in C-PCM": 51.9}, "energy_without_thermal_terms_by_ωB97M-V_kJ_per_mol": -17.8, "centre": "Si3", "centre's_charge": 1.81, "centre's_neighbours": [{"atoms": "Si3–O7", "group": "OH(Si), which leaves", "length_ang": 2.29, "bond_order": 0.2, "charge": -0.87, "hydrogen_bonds_accepted": 0}, {"atoms": "Si3–O2", "group": "O(Si)", "length_ang": 1.611, "bond_order": 0.74, "charge": -1.0, "hydrogen_bonds_accepted": 0, "angle_from_the_leaving_atom": 80}, {"atoms": "Si3–Cl4", "group": "Cl", "length_ang": 2.126, "bond_order": 0.77, "charge": -0.41, "hydrogen_bonds_accepted": 0, "angle_from_the_leaving_atom": 177}, {"atoms": "Si3–O5", "group": "O(Si)", "length_ang": 1.62, "bond_order": 0.73, "charge": -1.0, "hydrogen_bonds_accepted": 1, "angle_from_the_leaving_atom": 82}, {"atoms": "Si3–F9", "group": "F", "length_ang": 1.603, "bond_order": 0.63, "charge": -0.57, "hydrogen_bonds_accepted": 0, "angle_from_the_leaving_atom": 80}]}, {"point": "the products' complex", "molecules": "Si₃H₆O₂ClF + SiH₄O + 3 H₂O", "free_energy_at_25_C_kJ_per_mol": {"ωB97M-V": 37.5, "PBE0-D3(BJ)": 40.8, "r²SCAN-D4": 37.5, "LC-ωPBE-D3(BJ)": 40.9, "ωB97M-V in C-PCM": 42.4}, "energy_without_thermal_terms_by_ωB97M-V_kJ_per_mol": -28.3, "centre": "Si3", "centre's_charge": 1.83, "centre's_neighbours": [{"atoms": "Si3–O7", "group": "OH(Si), which leaves", "length_ang": 3.899, "bond_order": 0, "charge": -0.9, "hydrogen_bonds_accepted": 1}, {"atoms": "Si3–O2", "group": "O(Si)", "length_ang": 1.596, "bond_order": 0.77, "charge": -1.01, "hydrogen_bonds_accepted": 0}, {"atoms": "Si3–Cl4", "group": "Cl", "length_ang": 2.054, "bond_order": 0.87, "charge": -0.35, "hydrogen_bonds_accepted": 0}, {"atoms": "Si3–O5", "group": "O(Si)", "length_ang": 1.591, "bond_order": 0.78, "charge": -1.01, "hydrogen_bonds_accepted": 0}, {"atoms": "Si3–F9", "group": "F", "length_ang": 1.601, "bond_order": 0.63, "charge": -0.57, "hydrogen_bonds_accepted": 0}]}], "barrier": {"at_25_C_kJ_per_mol": {"ωB97M-V": 52.6, "PBE0-D3(BJ)": 59.7, "r²SCAN-D4": 53.7, "LC-ωPBE-D3(BJ)": 56.6, "ωB97M-V in C-PCM": 61.1}, "range_over_the_methods_kJ_per_mol": 8.5, "that_range_as_percent_of_ωB97M-V's_barrier": 16, "by_ωB97M-V_it_runs": "from the separate reactants to saddle 1", "its_parts_by_ωB97M-V_kJ_per_mol": {"energy_in_a_vacuum": 5.6, "the_continuum": -22.9, "zero_point_energy": 7.7, "thermal_enthalpy": -3.3, "minus_T_times_entropy": 65.5}, "the_same_rise_by_the_structures'_B3LYP-D4_kJ_per_mol": 63.5}, "rates": [{"celsius": 25, "barrier_by_ωB97M-V_kJ_per_mol": 52.6, "log10_of_the_rate_per_second_with_1_mol_per_L_of_etchant": {"ωB97M-V": 3.6, "PBE0-D3(BJ)": 2.3, "r²SCAN-D4": 3.4, "LC-ωPBE-D3(BJ)": 2.9, "ωB97M-V in C-PCM": 2.1}, "log10_of_the_dilute_rate_constant_from_the_separate_reactants_by_ωB97M-V_L_per_mol_s": 3.6}, {"celsius": 80, "barrier_by_ωB97M-V_kJ_per_mol": 64.4, "log10_of_the_rate_per_second_with_1_mol_per_L_of_etchant": {"ωB97M-V": 3.3, "PBE0-D3(BJ)": 2.3, "r²SCAN-D4": 3.3, "LC-ωPBE-D3(BJ)": 2.8, "ωB97M-V in C-PCM": 2.1}}], "net_reaction": {"about": "That bond's reaction with the neutral reagent, between separate molecules in the continuum with no explicit water, each at 1 mol/L but for water, which is pure. Against eight measured equilibria, ωB97M-V's net reactions are 28 kJ/mol (109%) too favourable for the four in which HF replaces a borate's OH, and 6 (47%) off on average for the rest. Against the NBS tables (Wagman et al., J. Phys. Chem. Ref. Data 11, Suppl. 2, 1982), ωB97M-V in SMD hydrates a lone HF 14 kJ/mol (43%) too weakly, and a water 4 kJ/mol (16%) too strongly, which by itself makes the side with HF too high.", "smiles": "F + [SiH3]O[Si](Cl)(O[SiH3])O[SiH3] >> F[Si](Cl)(O[SiH3])O[SiH3] + O[SiH3]", "free_energy_at_25_C_kJ_per_mol": {"ωB97M-V": -19.7, "PBE0-D3(BJ)": -17.1, "r²SCAN-D4": -22.8, "LC-ωPBE-D3(BJ)": -15.2, "CCSD(T)": -18.3, "ωB97M-V in C-PCM": -16.5}, "energy_without_thermal_terms_by_ωB97M-V_kJ_per_mol": -16.1}, "other_saddles_or_held_points": {"about": "These are the structures' own B3LYP-D4 energies, with no thermal terms, above the reactants' complex. None is on the paths above.", "list": [{"between": ["intermediate 2", "a side reaction's product"], "is_a_saddle": true, "energy_kJ_per_mol": 18.5, "changing_bonds_ang": ["Si–Cl 2.27", "O–H 1.14", "O–H 1.61", "O–H 1.29"]}, {"between": ["the products' complex", "a side reaction's product"], "is_a_saddle": true, "energy_kJ_per_mol": 33.8, "changing_bonds_ang": ["Si–O 2.30", "O–H 1.56"]}, {"between": ["an adduct", "a side reaction's product"], "is_a_saddle": true, "energy_kJ_per_mol": 39.8, "changing_bonds_ang": ["Si–Cl 2.32", "Si–O 2.89"]}, {"between": ["the products' complex", "an adduct"], "is_a_saddle": true, "energy_kJ_per_mol": 43.5, "changing_bonds_ang": ["Si–O 2.51"]}]}, "starts_in_the_search": 9984, "doubts": ["Some of these results are doubtful; see the notes after them."], "series": ["Si(OSiH₃)₂R–OSiH₃, in which what changes is the group R on the centre", "Si(OSiH₃)₂Cl–OSiH₃ with each etchant"], "structures_ang": {"the separate cluster": ["Si -2.147 -0.123 1.710", "O -0.904 -0.178 0.624", "Si 0.536 0.230 0.038", "Cl 1.531 1.336 1.479", "O 0.398 1.128 -1.287", "Si -0.341 2.349 -2.125", "O 1.414 -1.072 -0.302", "Si 2.034 -2.541 0.139", "H -3.301 0.547 1.069", "H -2.501 -1.512 2.077", "H -1.717 0.632 2.909", "H 0.199 3.647 -1.661", "H -0.042 2.149 -3.559", "H -1.802 2.292 -1.888", "H 2.637 -3.148 -1.068", "H 3.063 -2.338 1.184", "H 0.944 -3.398 0.659"], "the reactants' complex": ["Si 2.465 1.914 -0.336", "O 1.585 0.501 -0.328", "Si 0.667 -0.479 -1.229", "Cl 1.737 -0.974 -2.929", "O 0.312 -1.806 -0.412", "Si 0.615 -3.320 0.183", "O -0.701 0.243 -1.680", "Si -1.479 1.461 -2.495", "F -0.965 -1.760 2.608", "O -2.581 -0.431 0.737", "O -1.238 1.836 1.603", "O 0.575 0.099 2.531", "H 3.775 1.661 -0.976", "H 2.641 2.321 1.073", "H 1.716 2.944 -1.092", "H 1.341 -4.092 -0.854", "H -0.680 -3.965 0.480", "H 1.449 -3.213 1.399", "H -0.856 1.630 -3.827", "H -2.897 1.065 -2.625", "H -1.359 2.711 -1.710", "H -0.279 -1.000 2.586", "H -2.197 -0.624 -0.133", "H -2.104 -1.025 1.351", "H -1.790 1.121 1.203", "H -0.944 2.384 0.859", "H 1.208 -0.037 1.805", "H -0.018 0.836 2.208"], "saddle 1": ["Si 1.359 0.169 2.358", "O 0.763 -0.856 1.186", "Si -0.686 -1.088 0.466", "Cl -0.467 -3.190 0.054", "O -0.838 -0.535 -1.047", "Si -0.886 -0.986 -2.634", "O -2.005 -1.164 1.400", "Si -3.132 -0.166 2.092", "F -0.884 1.069 0.930", "O 2.759 -1.091 -0.857", "O 1.862 1.176 -2.043", "O 0.088 2.443 -0.738", "H 1.793 1.453 1.769", "H 2.543 -0.528 2.913", "H 0.363 0.378 3.429", "H -1.071 0.248 -3.429", "H 0.375 -1.656 -3.022", "H -2.028 -1.902 -2.863", "H -4.179 -1.069 2.629", "H -2.551 0.610 3.208", "H -3.742 0.732 1.087", "H 0.512 3.204 -0.304", "H 2.602 -1.858 -1.430", "H 2.131 -1.201 -0.115", "H 2.213 0.350 -1.615", "H 0.831 1.921 -1.239", "H 2.639 1.728 -2.227", "H -0.365 1.806 0.043"], "intermediate 1": ["Si -0.526 1.918 -2.192", "O -0.241 0.506 -1.397", "Si -0.897 -0.630 -0.422", "Cl -2.953 0.542 -0.460", "O -0.859 -0.382 1.219", "Si -0.177 -1.245 2.466", "O -1.675 -1.938 -1.030", "Si -1.265 -3.465 -1.507", "F 0.619 -1.486 -0.362", "O 2.729 0.179 -0.069", "O -0.450 2.317 1.711", "O 1.926 2.354 0.890", "H 0.758 2.286 -2.839", "H -1.559 1.751 -3.240", "H -0.916 3.001 -1.261", "H -0.412 -2.694 2.271", "H -0.843 -0.786 3.706", "H 1.276 -0.973 2.559", "H -2.504 -4.104 -2.006", "H -0.259 -3.427 -2.596", "H -0.733 -4.251 -0.368", "H 1.995 -0.459 -0.220", "H 3.115 0.341 -0.945", "H 2.230 1.427 0.489", "H -1.003 2.922 1.191", "H -0.801 1.415 1.534", "H 0.930 2.327 1.223", "H 2.494 2.554 1.655"], "saddle 2": ["Si 2.109 0.843 0.608", "O 1.186 -0.433 0.075", "Si -0.174 -0.612 -0.830", "Cl 0.623 -2.510 -1.770", "O -0.348 0.123 -2.278", "Si -0.034 -0.027 -3.897", "O -0.938 0.889 -0.072", "Si -1.519 2.232 -0.917", "F -1.365 -1.484 -0.157", "O 1.388 -2.639 1.895", "O -1.422 0.727 2.303", "O -0.760 -1.625 3.250", "H 1.564 1.371 1.879", "H 2.122 1.908 -0.420", "H 3.475 0.318 0.826", "H 1.413 -0.232 -4.130", "H -0.460 1.254 -4.506", "H -0.815 -1.139 -4.481", "H -2.602 1.843 -1.842", "H -2.052 3.116 0.144", "H -0.415 2.906 -1.629", "H 1.465 -1.989 1.169", "H 2.221 -2.564 2.386", "H -1.480 -2.264 3.130", "H -1.161 -0.183 2.659", "H -0.878 1.372 2.785", "H -1.161 0.819 1.040", "H 0.019 -2.019 2.781"], "intermediate 2": ["Si -3.431 -1.203 -1.178", "O -2.196 -0.345 -0.484", "Si -1.002 0.727 -0.776", "Cl -1.686 0.988 -2.958", "O 0.502 0.258 -1.235", "Si 1.498 0.389 -2.564", "O -0.539 0.595 0.982", "Si -1.347 -0.315 2.159", "F -1.232 2.319 -0.568", "O 1.861 -1.707 0.363", "O 3.216 0.030 1.962", "O 1.380 1.896 1.731", "H -4.486 -0.293 -1.675", "H -2.922 -2.056 -2.274", "H -3.978 -2.054 -0.096", "H 1.107 -0.578 -3.612", "H 1.486 1.770 -3.090", "H 2.851 0.056 -2.065", "H -0.595 -0.029 3.401", "H -2.745 0.140 2.291", "H -1.268 -1.752 1.836", "H 2.788 -0.667 1.401", "H 1.273 -1.077 -0.099", "H 1.266 -2.322 0.820", "H 4.070 0.211 1.540", "H 0.340 1.205 1.308", "H 1.635 2.562 1.072", "H 2.153 1.253 1.807"], "saddle 3": ["Si 1.111 1.321 -3.531", "O 0.490 0.882 -2.055", "Si 0.735 0.924 -0.463", "Cl 2.492 2.116 -0.345", "O 1.254 -0.404 0.305", "Si 0.980 -2.052 0.241", "O -1.223 -0.261 -0.534", "Si -2.109 -0.506 -1.924", "F -0.215 1.888 0.395", "O -2.351 -0.325 1.793", "O -0.653 0.702 3.634", "O 2.007 0.343 3.012", "H 1.177 2.797 -3.622", "H 0.185 0.782 -4.550", "H 2.460 0.735 -3.694", "H -0.125 -2.423 1.147", "H 2.239 -2.672 0.712", "H 0.699 -2.466 -1.149", "H -2.463 0.781 -2.566", "H -3.352 -1.220 -1.540", "H -1.322 -1.336 -2.860", "H 1.971 0.055 2.081", "H -1.690 -0.302 0.367", "H -2.530 -1.236 2.071", "H 0.306 0.578 3.429", "H -1.714 0.035 2.467", "H -0.775 1.662 3.693", "H 2.418 -0.396 3.487"], "the products' complex": ["Si -2.521 -0.866 -2.145", "O -1.182 -0.055 -1.587", "Si -0.184 1.190 -1.582", "Cl -0.984 2.740 -2.667", "O 0.214 1.676 -0.121", "Si 0.359 2.788 1.102", "O -0.118 -1.319 1.401", "Si -1.682 -0.947 1.773", "F 1.156 0.769 -2.352", "O 1.146 -2.377 -0.786", "O 2.052 0.071 2.013", "O 3.183 -0.575 -0.389", "H -2.730 -0.521 -3.569", "H -3.690 -0.459 -1.337", "H -2.253 -2.311 -1.990", "H -0.153 2.190 2.350", "H -0.450 3.975 0.737", "H 1.781 3.165 1.234", "H -1.938 -1.117 3.228", "H -2.041 0.439 1.394", "H -2.522 -1.900 1.011", "H 0.651 -0.760 1.715", "H 0.575 -2.038 -0.057", "H 0.644 -2.215 -1.598", "H 2.582 -0.341 2.712", "H 2.547 -0.107 1.172", "H 2.485 -1.235 -0.630", "H 3.074 0.141 -1.032"]}, "notes_on_the_results": {"doubts": ["For intermediate 2: a further imaginary mode of 127i cm⁻¹ remained, though it was pushed along that mode and relaxed again."]}, "run_times": ["search by a learned potential (OrbMol-v2) plus a model of solvation (28 atoms): 833 s on 32 vCPUs (AMD EPYC).", "convergence of saddles, with the descents to their ends, by B3LYP-D4 in C-PCM water, in PySCF, 7 runs (28 atoms): 558 to 1,915 s each on 16 vCPUs (AMD EPYC, Intel Xeon).", "relaxation of the lowest candidates by B3LYP-D4 in C-PCM water, in PySCF, 6 runs (28 atoms): 57 to 813 s each on 16 vCPUs (AMD EPYC).", "vibrations by B3LYP-D4 in C-PCM water, in PySCF, 7 runs (28 atoms): 614 to 1,004 s each on 32 vCPUs (AMD EPYC, Intel Xeon).", "search by a learned potential (OrbMol-v2) plus a model of solvation, 3 runs (11 to 17 atoms): 133 to 243 s each on 16 vCPUs (AMD EPYC).", "relaxation of the lowest candidates by B3LYP-D4 in C-PCM water, in PySCF (17 atoms): 188 s on 8 vCPUs (AMD EPYC).", "vibrations by B3LYP-D4 in C-PCM water, in PySCF, 2 runs (13 to 17 atoms): 130 to 233 s each on 16 vCPUs (AMD EPYC).", "relaxation of the lowest candidates by B3LYP-D4 in C-PCM water, in PySCF, 4 runs (2 to 13 atoms): 12 to 265 s each on 4 vCPUs (AMD EPYC).", "vibrations by B3LYP-D4 in C-PCM water, in PySCF, 3 runs (2 to 11 atoms): 7 to 113 s each on 4 vCPUs (AMD EPYC).", "search by a learned potential (OrbMol-v2) plus a model of solvation, 2 runs (2 to 6 atoms): 11 to 18 s each on 4 vCPUs (AMD EPYC).", "def2-TZVPD single points in PySCF, in four functionals in SMD water, and in ωB97M-V also in C-PCM and a vacuum, 7 runs (28 atoms): 506 to 856 s each on 8 vCPUs (AMD EPYC, Intel Xeon).", "def2-TZVPD single points in PySCF, in four functionals in SMD water, and in ωB97M-V also in C-PCM and a vacuum, 5 runs (2 to 17 atoms): 11 to 267 s each on 4 vCPUs (AMD EPYC)."]}